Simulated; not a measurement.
{"formula": "Zr3Co2In3", "space_group": "P-62m", "property": "magnetic moments under pressure", "method": {"name": "r²SCAN, from cells of slightly less and more volume with the shape and atoms relaxed, at 0 K", "program": "dft", "known_error": "In our tests of r²SCAN on three strongly magnetic metals, the net moment's fall with pressure was within 12% of the measured one in two of them, but three times too small in YFe₂, and in 29 crystals whose d ln m/d ln V was 1 or more, another meta-GGA found no magnetic order in half, and typically differed by a factor of two in the rest."}, "notes": ["The remaining notes are on the crystal's structure and ground state.", "r²SCAN can give a metal moments that are too large, or that the real one lacks, and can choose the wrong order."], "structure": {"cell": {"a": 7.319, "c": 3.289}, "sites": [["Zr", "3f", 0.4239, 0, 0], ["Co", "2d", "1/3", "2/3", 0.5], ["In", "3g", 0.7654, 0, 0.5]], "relaxed_in": "r²SCAN", "starting_structure": "a calculated one from the Alexandria database"}, "values": {"log_moment_slope_with_log_volume": 1.76, "hydrostatic_bulk_modulus_GPa": 114}, "ground_state": {"method": "r²SCAN", "program": "dft", "energy_above_hull_meV_per_atom": 0, "magnetic_order": "antiferromagnetic"}, "notes_on_the_results": {"notes": ["With 2% less and more volume (steps of 0.02 in ln V), and the shape and atoms relaxed, in the same magnetic order, the pressure changes by +2.37 and −2.17 GPa, which is a bulk modulus of 114 GPa. Each 1% of volume changes a by 0.31% and c by 0.38%.", "The integral of the spin density's size, which is 0.45 μB per atom, changes by −3.59% when squeezed and by +3.45% when stretched, so d ln m/d ln V is 1.76."]}, "run_times": {"this_property": ["r²SCAN relaxation in a fixed cell, 5 runs (8 atoms, 735 k-points, spin-polarised): from 17 s (1 step) to 34 s (3 steps) on 16 vCPUs (AMD EPYC), summing to 2.1 min."]}}